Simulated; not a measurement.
{"formula": "Ba2SbS3", "space_group": "Immm", "property": "Mössbauer parameters", "of": {"nucleus": "121Sb"}, "method": {"name": "r²SCAN+rVV10", "program": "dft", "known_error": "In our tests its isomer shifts missed 16 measured ones by 0.5 mm/s on average, and its quadrupole couplings missed 83 measured ones of various elements, three of them Sb's, by 10% in the median."}, "notes": ["The parameters are for atoms at rest. Velocities are for the γ ray of 37.13 keV. The coupling is eQVzz, for the ground level's tabulated quadrupole moment Q of −543 mb (Stone, IAEA, INDC(NDS)-0833, 2021).", "The isomer shift is against InSb, from the density at the nucleus by a straight line that is fitted to the measured shifts of 16 sites. In our tests that line put InSb itself at +0.47 mm/s, and not at zero. How well it ranks similar crystals hasn't been tested.", "Spin–orbit coupling is left out, which can move the gradients at and beside Sb. In our tests it moved some heavy elements' by next to nothing, and Bi's in Bi₂Se₃ by over half."], "structure": {"cell": {"a": 4.105, "b": 5.151, "c": 16.569}, "sites": [["Ba", "4i", 0, 0, 0.3521], ["Sb", "2a", 0, 0, 0], ["S", "2d", 0.5, 0, 0.5], ["S", "4i", 0, 0, 0.1644]], "relaxed_in": "r²SCAN+rVV10", "starting_structure": "a calculated one from the Alexandria database"}, "values": {"sites": {"Sb": {"isomer_shift_mm_per_s": -5.59, "quadrupole_coupling_mm_per_s": 12.29, "Vzz_1e21_V_per_m2": -28.0, "asymmetry": 0.33, "Vzz_axis": "along a"}}}, "ground_state": {"method": "r²SCAN+rVV10", "program": "dft", "energy_above_hull_meV_per_atom": 94, "magnetic_order": "none"}, "notes_on_the_results": {"notes": ["By Löwdin's projections, Sb's valence shell holds 1.82 s and 2.65 p electrons, of which the p orbital along the axis of Vzz holds 1.16 electrons, and the two across it 0.75 each on average. These counts move charge from anions to cations, so they compare only between sites with like neighbours, and to about 0.03 electron. In our tests such counts followed large changes of a gradient, but not always those of about 10%. In a few test crystals an s electron was worth about −19 mm/s of shift, and a p electron +1."]}, "run_times": {"this_property": ["r²SCAN+rVV10 single point with electric field gradients, 2 runs (6 atoms): 9 s (1,024 k-points) and 13 s (2,560 k-points) on 16 vCPUs (AMD EPYC).", "r²SCAN+rVV10 single point (6 atoms, 480 k-points): 31 s on 4 vCPUs (Intel Xeon).", "Together these used 7.9 vCPU-minutes."]}}